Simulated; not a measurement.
{"formula": "Y2AuB2", "space_group": "Cmmm", "property": "relaxed structure and formation energy", "method": {"name": "r²SCAN", "program": "dft", "known_error": "On alloys and other crystals with few anions or none in our tests, it missed measured formation enthalpies by 0.05 eV per atom and volumes by 1.5% on average. Its competing phases and elements may have used any of our builds. Put on one zero, their energies agreed within 0.13 meV per atom in nine of ten, but about one magnetic run in fifty ended in another state."}, "notes": ["A learned potential took the relaxation's first steps, and DFT finished it. No distortion of lower symmetry was looked for, except any that an order of spins or orbitals brings, so the crystal may be unstable against one.", "The values with spin–orbit coupling rest on a further run, with no atom moved and the spins started along c. All the others leave it out.", "The hull is built from a list of measured and predicted phases of these elements, in the same method. Most of those were relaxed by a learned potential and then loosely by DFT, which in a few left the potential's cell as it was.", "In our tests the cohesive energies of 22 transition metals missed by 0.4 eV per atom on average, and a compound carries its elements' errors in proportion.", "The states at the Fermi level are averaged over about 0.1 eV.", "The formation energy is relative to hcp Y (ferromagnetic in r²SCAN, unlike the real metal; the moments lower that metal by about 40 meV per Y atom), fcc Au and α-rhombohedral B.", "Our list of phases has no other structure of this formula, so none was compared."], "caution": "Some of these results are doubtful; see the notes after them.", "values": {"formation_energy_eV_per_atom": -0.664, "energy_above_hull_meV_per_atom": 102, "cohesive_energy_eV_per_atom": 5.47, "band_gap_eV": 0.0, "states_at_fermi_level_per_eV_per_atom": 0.63, "unenhanced_sommerfeld_coefficient_mJ_per_K2_per_mol_of_atoms": 1.48, "density_g_per_cm3": 7.81, "volume_Å3_per_atom": 16.85, "magnetic_order": "ferromagnetic", "kind_of_order_is_decided_in_this_method": false, "net_moment_μB_per_formula_unit": 0.27, "formation_energy_with_spin_orbit_eV_per_atom": -0.671, "band_gap_with_spin_orbit_eV": 0.0, "dimensions_of_bonding": 3, "is_polar": false, "nearest_neighbours_Å": {"B–B": 1.7, "Y–B": 2.65, "Y–Au": 3.12}, "neighbours": {"Y": "6 B (2 at 2.65 and 4 at 2.78 Å), 4 Au at 3.12 Å and 6 Y (2 at 3.21, 2 at 3.62 and 2 at 3.67 Å)", "Au": "8 Y at 3.12 Å, 4 Au (2 at 3.21 and 2 at 3.62 Å) and 2 B at 3.36 Å", "B": "2 B at 1.70 Å (142° apart) and 6 Y (2 at 2.65 and 4 at 2.78 Å)"}, "lowest_mixture_of_other_formulas": [{"formula": "Y2B5", "space_group": "P2_1/c", "share_of_atoms": 0.56, "formation_energy_eV_per_atom": -0.668, "structure_is_by_analogy": true}, {"formula": "YAu", "space_group": "Cmcm", "share_of_atoms": 0.32, "formation_energy_eV_per_atom": -0.957, "structure_is_from": "the Materials Project"}, {"formula": "Y2Au", "space_group": "Pnma", "share_of_atoms": 0.12, "formation_energy_eV_per_atom": -0.709, "structure_is_from": "the Materials Project"}], "energy_above_that_mixture_meV_per_atom": 102}, "structure": {"cell": {"a": 3.206, "b": 14.534, "c": 3.616}, "sites": [["Y", "4i", 0, 0.1362, 0], ["Au", "2c", 0.5, 0, 0.5], ["B", "4j", 0, 0.2691, 0.5]], "relaxed_in": "r²SCAN", "before_relaxation": {"source": "a calculated one from the Open Quantum Materials Database", "space_group": "Cmmm", "cell": {"a": 3.219, "b": 14.574, "c": 3.606}, "sites": [["Y", "4i", 0, 0.1377, 0], ["Au", "2c", 0.5, 0, 0.5], ["B", "4j", 0, 0.2691, 0.5]]}}, "notes_on_the_results": {"notes": ["The magnetic order is undecided, since the lowest states are too close to rank with confidence. DFT often gives a metal weak moments that the real one lacks, so this one's may not be real.", "Its states at the Fermi level have no value with spin–orbit coupling, since the ground state and the further runs with it and without it don't all have the same net moment, which may or may not be the coupling's doing."]}, "run_times": {"relaxation_and_ground_state": ["The learned potential PET-MAD, first guess at the structure, which DFT may not use (5 atoms): 9 s on 4 vCPUs (AMD EPYC).", "r²SCAN single point, 10 runs: from 5 s (5 atoms, 384 k-points, light settings) to 26 s (5 atoms, 1,050 k-points, spin-polarised) on 4 vCPUs (AMD EPYC), summing to 2.3 min.", "r²SCAN single point, 2 runs (10 atoms, 192 k-points, spin-polarised, light settings): 6 to 7 s each on 16 vCPUs (AMD EPYC).", "r²SCAN relaxation (5 atoms, 450 k-points, 6 steps): 15 s on 4 vCPUs (Intel Xeon).", "r²SCAN relaxation, 2 runs (5 atoms, 1,050 k-points): 11 s (4 steps) and 12 s (spin-polarised, 5 steps) on 16 vCPUs (AMD EPYC).", "r²SCAN single point with band energies (5 atoms, 1,050 k-points, bands at 401 k-points, spin-polarised): 10 s on 16 vCPUs (AMD EPYC).", "r²SCAN single point with density of states (5 atoms, 200 k-points, 1,600-point k-mesh for the density of states, spin-polarised): 15 s on 4 vCPUs (AMD EPYC).", "r²SCAN+SOC single point with density of states (5 atoms, 200 k-points, 1,600-point k-mesh for the density of states): 19 s on 16 vCPUs (AMD EPYC).", "Together these used 29 vCPU-minutes."]}}